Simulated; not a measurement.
{"formula": "LaSi3", "space_group": "Cmcm", "property": "relaxed structure and formation energy", "method": {"name": "r²SCAN", "program": "dft", "known_error": "On alloys and other crystals with few anions or none in our tests, it missed measured formation enthalpies by 0.05 eV per atom and volumes by 1.5% on average. Its competing phases and elements may have used any of our builds. Put on one zero, their energies agreed within 0.13 meV per atom in nine of ten, but about one magnetic run in fifty ended in another state."}, "notes": ["The hull is built from a list of measured and predicted phases of these elements, in the same method. Most of those were relaxed by a learned potential and then loosely by DFT, which in a few left the potential's cell as it was.", "The states at the Fermi level are averaged over about 0.1 eV.", "A label such as Si1 counts that element's sites, in the structure's order.", "The formation energy is relative to double hcp La and diamond Si."], "caution": "Some of these results are doubtful; see the notes after them.", "structure": {"cell": {"a": 3.921, "b": 22.791, "c": 3.847}, "sites": [["La", "4c", 0, 0.09, 0.25], ["Si", "4c", 0, 0.4713, 0.25], ["Si", "4c", 0, 0.6975, 0.25], ["Si", "4c", 0, 0.8003, 0.25]], "relaxed_in": "r²SCAN", "before_relaxation": {"source": "a guess, made by putting other elements into a known structure and scaling its cell", "space_group": "Cmcm", "cell": {"a": 4.086, "b": 20.008, "c": 4.077}, "sites": [["La", "4c", 0, 0.0741, 0.25], ["Si", "4c", 0, 0.4521, 0.25], ["Si", "4c", 0, 0.6817, 0.25], ["Si", "4c", 0, 0.818, 0.25]]}}, "values": {"formation_energy_eV_per_atom": -0.308, "energy_above_hull_meV_per_atom": 221, "cohesive_energy_eV_per_atom": 4.79, "band_gap_eV": 0.0, "states_at_fermi_level_per_eV_per_atom": 0.36, "unenhanced_sommerfeld_coefficient_mJ_per_K2_per_mol_of_atoms": 0.86, "density_g_per_cm3": 4.31, "volume_Å3_per_atom": 21.49, "magnetic_order": "none", "dimensions_of_bonding": 3, "is_polar": false, "nearest_neighbours_Å": {"Si–Si": 2.33, "La–Si": 3.08}, "neighbours": {"La": "10 Si at 3.08 to 3.34 Å and 4 La (2 at 3.85 and 2 at 3.92 Å)", "Si1": "2 Si at 2.33 Å (112° apart) and 6 La (4 at 3.08 and 2 at 3.34 Å)", "Si2": "5 Si (1 at 2.34 and 4 at 2.75 Å) and 2 La at 3.14 Å", "Si3": "5 Si (1 at 2.34 and 4 at 2.75 Å) and 2 La at 3.15 Å"}, "lowest_mixture_of_other_formulas": [{"formula": "LaSi2", "space_group": "I4_1/amd", "share_of_atoms": 0.75, "formation_energy_eV_per_atom": -0.705, "structure_is_from": "the Materials Project"}, {"formula": "Si", "share_of_atoms": 0.25}], "energy_above_that_mixture_meV_per_atom": 221}, "notes_on_the_results": {"notes": ["DFT reaches this structure both by itself and after a learned potential has taken the relaxation's first steps. No distortion of lower symmetry was looked for, except any that an order of spins or orbitals brings, so the crystal may be unstable against one.", "The crystal's relaxation moved far from the starting structure.", "Another structure of this formula, one built by analogy with a form of PmSi₃, in space group P6_3/mmc, lies 78 meV per atom below the crystal. That structure has a formation energy of −0.386 eV per atom and 19.9 Å³ per atom, and is listed with 8 atoms in its primitive cell. On its own mesh of k-points, that structure's gap is zero in r²SCAN.", "No moments survive from a start with parallel spins."]}, "run_times": {"relaxation_and_ground_state": ["The learned potential PET-MAD, first guess at the structure, which DFT may not use (8 atoms): 8 s on 4 vCPUs (AMD EPYC).", "r²SCAN single point, 5 runs (8 atoms): from 5 s (243 k-points, light settings) to 18 s (640 k-points) on 4 vCPUs (AMD EPYC), summing to 52 s.", "r²SCAN relaxation, 2 runs (8 atoms): 10 s (240 k-points, 5 steps) and 14 s (640 k-points, 4 steps) on 16 vCPUs (AMD EPYC).", "r²SCAN relaxation, 2 runs (8 atoms): 10 s (96 k-points, 4 steps) and 14 s (100 k-points, 7 steps) on 4 vCPUs (AMD EPYC).", "r²SCAN single point with band energies (8 atoms, 256 k-points, bands at 212 k-points): 10 s on 16 vCPUs (Intel Xeon).", "Together these used 15 vCPU-minutes."]}}